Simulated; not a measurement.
{"formula": "YMgRh4Al2", "space_group": "P4/mmm", "property": "optical response and colour of a metal", "method": {"name": "r²SCAN", "program": "dft", "known_error": "In our tests on 21 metals, its reflectance near 633 nm missed the measured one by 4 percentage points in the median, but by 19 to 28 in copper, TiN and AuAl₂, and in an earlier test by 38 in VN."}, "notes": ["The spectrum is that of independent particles, without local fields or spin–orbit coupling. The free electrons' damping isn't calculated, but taken as 0.1 eV. The transitions between bands are smeared by 0.1 eV, and their lifetimes, which would smooth peaks and dips, are left out.", "A reflectance is a flat surface's at normal incidence, and the colour is that of its mirror reflection in daylight. They and ε are means over polarisations. The film is free-standing and has that mean ε, and the sunlight is AM1.5G. The sphere is far smaller than the wavelength, and a value for a range is a mean over photon energy. The dip is the lowest clear local minimum from 390 to 750 nm, and its place is only rough.", "The lowest plasmon is taken as the first energy at which ε₁ rises through zero with an ε₂ under 2, or under 5 if that zero is sharp. The strongest peak of energy loss can lie far higher. Over 8 eV ε₁ often grazes zero, so the plasmon can be many eV wide, and another zero could have counted. Its energy hasn't been tested against measurement."], "structure": {"cell": {"a": 4.399, "c": 6.262}, "sites": [["Y", "1a", 0, 0, 0], ["Mg", "1d", 0.5, 0.5, 0.5], ["Rh", "4i", 0, 0.5, 0.264], ["Al", "1b", 0, 0, 0.5], ["Al", "1c", 0.5, 0.5, 0]], "relaxed_in": "r²SCAN", "starting_structure": "a calculated one from the Open Quantum Materials Database"}, "values": {"unscreened_plasma_energy_of_free_electrons_eV": 4.05, "least_unscreened_plasma_energy_over_polarisations_eV": 3.93, "polarisation_of_plasmon_and_onset": "none, as they are those of the mean ε", "lowest_plasmon_eV": 16.28, "interband_onset_eV": null, "reflectance_percent": {"450 nm": 41, "550 nm": 56, "633 nm": 57, "650 nm": 57}, "permittivity_at_633_nm": {"ε1": -1.5, "ε2": 22}, "dip_in_reflectance": {"wavelength_nm": 460, "reflectance_percent": 41}, "interband_ε2": {"0.5 eV": 27, "0.75 eV": 31, "1 eV": 31, "1.25 eV": 30, "1.5 eV": 24, "2 eV": 21, "3 eV": 14, "5 eV": 7.8}, "plasmonic_quality_−ε1/ε2_at_633_nm": 0.07, "colour_CIELAB": {"L*": 79, "a*": 1, "b*": 13, "C*": 13}, "sunlight_absorbed_by_an_opaque_piece_percent": 45, "daylight_through_a_10_nm_film_percent": 28, "width_of_hyperbolic_range_eV": 0.0, "absorption_of_a_small_sphere_in_water_um2_per_um3": {"400 to 700 nm": 17, "700 to 1350 nm": 5.3}, "mean_interband_ε2_from_800_to_2500_nm": 29}, "ground_state": {"method": "r²SCAN", "program": "dft", "energy_above_hull_meV_per_atom": 75, "magnetic_order": "none"}, "notes_on_the_results": {"notes": ["The free electrons' plasma energy is 4.05 eV (3.9 across c and 4.3 along c). The mean ε₁ first rises through zero at 0.74 eV, but with an ε₂ of 35 that is too damped to count as a plasmon. The lowest zero that is sharp, or has little loss, is the plasmon at 16.28 eV.", "Up to 8 eV, the mean ε₂ of the transitions between bands has local peaks of 33 at 0.9 eV and 14 at 3.0 eV. It is already over 1 at 0.3 eV, the lowest energy that is looked at, so no onset is given. A clear window, in which it stays under 1 just above the plasmon, is looked for only where the plasmon lies under 5 eV.", "At 633 nm, by axis, ε is −5.3 + 21i across c and 6.0 + 24i along c. Depending on the polarisation, it reflects 59% across c and 54% along c, a contrast of 6 points by the unrounded values.", "Between 0.5 and 5 eV, a small sphere of it in water absorbs with its most prominent peak at 2.42 eV, where its cross-section for each volume is 23 μm² per μm³ and ε is −0.74 + 9.0i for the polarisation that absorbs most. By 5 eV that cross-section has risen further, to 61. The sphere's plasmon needs ε₁ near −3.5 and a small ε₂.", "From 6.78 eV to 7.56 eV, ε₁ is negative for one polarisation and positive for another, and that is the widest of several such stretches. But to count as hyperbolic it has to be larger in size than ε₂ in both, and no such range is 0.05 eV wide. Within that stretch it comes nearest at 7.08 eV, where ε is 1.2 + 5.7i across c and −0.61 + 6.1i along c."]}, "run_times": {"this_property": ["r²SCAN single point with independent-particle optics (8 atoms, 490 k-points, 245-point k-mesh for the optics, 111 bands, k·p interpolation between the k-points): 49 s on 4 vCPUs (AMD EPYC)."]}}